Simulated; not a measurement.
{"material": "amorphous H₄₀Si₃₂C₂₈ at 1.766 g/cm³", "family": "covalent amorphous films", "design": {"base": "Si", "second": "H", "second_percent": 40, "third": "C", "third_percent": 28, "fourth": null, "fourth_percent": 0, "packing": 80}, "nominal_atomic_percent": {"C": 28.0, "H": 40.0, "Si": 32.0}, "method": "One cell of this glass, which learned potentials quenched from the melt and DFT then relaxed. One cell's values scatter about the glass's. Springs hindered gas molecules from forming while it was hot, and where there is Si they also hinder any O from bonding to C or H. The density is an input. So fast a quench leaves far more dangling bonds than a real film has, and the composition may really crystallise or unmix. VASP then calculated the cells in r²SCAN+rVV10 at one k-point, without spin. A cell counts as relaxed if no force is over 0.15 eV/Å. A learned potential proposes how the ions follow a strain or a field, and directions in which it slides are pinned. That can leave one cell's modulus a fifth too high. The moduli are Voigt's averages, an upper bound. Neighbours are counted within 0.4 Å of the sum of their covalent radii but not across four-membered rings, and their means are over the atoms other than hydrogen. The mean bond length averages each kind of bond's median, and leaves out bonds to hydrogen. The formation energy is from the elements' crystals and molecules, whose runs had their own cutoff and k-meshes, with no correction. The electrons' responses are plain r²SCAN's. The spectrum is of independent electrons on a finer mesh, with the empty bands raised by HSE06's shift. The index is at 633 nm, from ε∞ in a finite field, with that spectrum's dispersion. A defect's absorption can pull a cell's index below √ε∞.", "check_against_measurements": {"summary": "Against measurements on deposited films, at their measured densities, this method's mean error, and its root-mean-square error in a change, were: Young's modulus 15% high and 31% (9 cases, and 4 with no value); index 31% high and 76% (10 cases, and 7 with no value); dielectric constant κ 4% low and 23% (13 cases, and 1 with no value). Over amorphous materials of all sorts, they were 1% high and 2% for 50 bond lengths, and 1% high and 13% for 53 coordination numbers. The index did no better than predicting no change. No formation energy or thermal conductivity was compared.", "properties": {"Young's modulus": {"bar": "missed, with an error in a change of 31%, against a bar of 22% and 143% for predicting no change", "least_change_taken_as_resolved": "37%"}, "dielectric constant κ": {"bar": "missed, with an error in a change of 23%, against a bar of 15% and 40% for predicting no change", "least_change_taken_as_resolved": "27%"}, "mean bond length": {"bar": "missed, with an error in a change of 2.7% among films, against a bar of 2% and 22% for predicting no change", "least_change_taken_as_resolved": "4%"}, "mean coordination number": {"bar": "missed, with an error in a change of 13% (15% among films), against a bar of 10% and 69% for predicting no change", "least_change_taken_as_resolved": "17%"}}, "failed": {"refractive index": "an error in a change of 76%, against a bar of 3.5% and 18% for predicting no change"}}, "atoms_in_the_cell": {"C": 40, "H": 56, "Si": 45}, "density_g_per_cm3": 1.766, "youngs_modulus_gpa": 77.558, "mean_coordination": 3.929, "mean_bond_length_angstrom": 1.905, "formation_energy_ev_per_atom": -0.008, "pressure_gpa": -3.39, "static_dielectric_constant": 5.694, "refractive_index": 1.944, "bulk_modulus_gpa": 38.889, "shear_modulus_gpa": 33.212, "electronic_dielectric_constant": 4.141, "hse06_gap_between_levels_at_gamma_ev": 1.743, "failures": [], "structure_from_the_learned_potential": {"cubic_cell_side_angstrom": 11.919, "positions_angstrom": {"C": [[6.667, 8.723, 10.597], [0.869, 7.932, 2.176], [1.3, 7.424, 11.17], [9.579, 9.701, 7.789], [8.177, 11.213, 10.244], [8.842, 4.206, 11.16], [5.715, 10.26, 8.089], [1.967, 6.963, 8.23], [9.985, 8.236, 10.346], [2.377, 4.891, 1.064], [3.499, 9.236, 9.814], [5.82, 9.319, 1.734], [5.25, 11.391, 11.126], [10.836, 6.167, 0.798], [3.027, 9.554, 0.834], [0.596, 9.356, 8.643], [8.17, 6.189, 8.961], [6.961, 2.023, 9.537], [5.346, 5.026, 1.62], [8.762, 9.603, 0.765], [6.15, 2.42, 0.18], [11.706, 0.019, 7.108], [5.405, 4.276, 7.902], [3.06, 3.362, 0.752], [3.138, 8.956, 6.841], [11.204, 2.859, 5.955], [3.961, 0.192, 2.01], [2.701, 11.608, 8.12], [3.774, 7.232, 2.885], [7.629, 6.773, 0.2], [11.389, 5.432, 9.835], [2.671, 9.723, 3.896], [5.259, 7.27, 8.348], [9.194, 0.973, 7.666], [4.03, 2.333, 9.965], [5.896, 4.872, 10.435], [5.427, 8.707, 5.123], [2.668, 4.796, 10.042], [3.888, 6.092, 5.848], [4.392, 7.07, 11.678]], "H": [[4.928, 2.608, 2.596], [11.919, 3.585, 0.788], [2.889, 5.885, 5.452], [2.975, 0.394, 8.897], [7.629, 3.114, 7.058], [5.991, 11.127, 7.475], [3.479, 3.414, 6.196], [10.932, 7.327, 7.941], [9.608, 1.542, 10.256], [0.041, 10.217, 4.996], [3.448, 4.595, 3.522], [7.614, 8.28, 3.546], [9.472, 3.787, 8.532], [1.668, 7.234, 4.633], [0.369, 2.827, 5.787], [5.572, 3.979, 5.2], [8.678, 4.818, 1.942], [1.111, 4.364, 7.784], [6.106, 5.075, 2.403], [0.482, 11.905, 9.681], [11.474, 2.316, 8.667], [3.691, 1.906, 9.018], [10.561, 6.844, 3.48], [4.378, 0.506, 2.975], [9.417, 4.83, 5.195], [1.354, 11.227, 2.193], [1.297, 0.375, 4.806], [10.73, 10.842, 11.125], [4.251, 11.138, 5.566], [1.798, 10.173, 4.372], [10.636, 5.326, 7.187], [7.042, 10.612, 3.876], [2.801, 0.212, 7.167], [7.933, 11.65, 11.237], [9.511, 3.381, 11.441], [11.006, 10.598, 1.934], [9.459, 9.702, 3.528], [6.046, 6.239, 4.168], [11.6, 4.596, 10.531], [2.448, 11.522, 10.992], [1.292, 2.397, 10.702], [10.752, 2.387, 5.077], [8.527, 9.531, 7.967], [6.834, 1.843, 0.807], [8.532, 6.712, 8.068], [8.452, 1.3, 6.942], [0.438, 8.243, 6.054], [1.587, 1.069, 0.826], [7.489, 8.257, 6.951], [0.417, 9.767, 0.142], [6.713, 11.91, 1.608], [0.203, 4.769, 2.852], [2.156, 1.952, 3.013], [5.743, 1.667, 7.073], [11.773, 5.399, 5.12], [10.823, 0.3, 4.532]], "Si": [[5.862, 5.927, 0.06], [9.518, 4.904, 9.508], [3.79, 10.097, 8.191], [0.05, 11.662, 5.294], [9.51, 10.003, 11.058], [4.944, 8.033, 10.121], [7.101, 3.47, 10.827], [2.697, 6.073, 11.464], [10.742, 8.627, 8.642], [8.517, 0.955, 9.434], [8.158, 7.477, 10.377], [3.629, 7.155, 7.369], [6.318, 5.717, 8.766], [1.234, 5.372, 8.878], [1.855, 8.292, 9.626], [2.739, 10.692, 2.289], [10.927, 1.741, 7.425], [3.646, 5.475, 2.334], [6.072, 8.626, 7.106], [10.016, 11.285, 7.377], [3.511, 10.504, 11.168], [6.491, 10.423, 9.928], [3.872, 9.713, 5.301], [1.355, 8.715, 0.622], [4.93, 3.285, 1.27], [2.13, 7.974, 3.441], [2.662, 1.663, 1.65], [4.415, 4.149, 9.52], [0.396, 4.898, 1.39], [1.357, 8.413, 7.19], [5.492, 11.22, 1.129], [10.726, 4.678, 5.872], [8.987, 5.509, 0.658], [5.48, 1.378, 10.674], [6.453, 2.715, 7.864], [4.292, 8.261, 1.331], [4.594, 4.404, 6.234], [11.336, 6.906, 11.051], [11.079, 7.421, 2.203], [6.502, 9.258, 3.593], [4.835, 7.036, 4.493], [7.22, 8.66, 0.561], [2.592, 3.087, 10.893], [0.884, 11.191, 8.446], [9.923, 9.604, 2.118]]}}, "structure_relaxed_by_dft": {"cubic_cell_side_angstrom": 11.919, "positions_angstrom": {"C": [[6.682, 8.709, 10.614], [0.801, 8.06, 2.179], [1.31, 7.426, 11.176], [9.577, 9.681, 7.808], [8.189, 11.199, 10.286], [8.843, 4.198, 11.153], [5.729, 10.262, 8.101], [1.98, 6.959, 8.22], [9.999, 8.218, 10.344], [2.36, 4.884, 1.055], [3.508, 9.233, 9.816], [5.84, 9.312, 1.734], [5.255, 11.382, 11.123], [10.851, 6.141, 0.771], [3.026, 9.568, 0.835], [0.602, 9.345, 8.652], [8.186, 6.166, 8.947], [6.96, 2.009, 9.537], [5.328, 5.049, 1.623], [8.834, 9.541, 0.791], [6.144, 2.426, 0.181], [11.702, 11.916, 7.112], [5.413, 4.267, 7.893], [3.068, 3.357, 0.744], [3.151, 8.959, 6.847], [11.205, 2.871, 5.982], [3.998, 0.189, 2.002], [2.694, 11.611, 8.146], [3.71, 7.258, 2.873], [7.646, 6.757, 0.198], [11.41, 5.406, 9.82], [2.688, 9.767, 3.915], [5.281, 7.268, 8.344], [9.205, 0.962, 7.705], [4.03, 2.324, 9.958], [5.906, 4.874, 10.432], [5.432, 8.716, 5.123], [2.678, 4.793, 10.035], [3.889, 6.095, 5.843], [4.389, 7.071, 11.67]], "H": [[4.953, 2.627, 2.617], [11.886, 3.53, 0.761], [2.876, 5.895, 5.469], [2.955, 0.38, 8.95], [7.579, 3.022, 6.99], [6.006, 11.139, 7.495], [3.451, 3.412, 6.217], [10.953, 7.294, 7.939], [9.61, 1.556, 10.306], [0.04, 10.231, 4.939], [3.43, 4.607, 3.538], [7.66, 8.318, 3.557], [9.48, 3.748, 8.524], [1.615, 7.279, 4.629], [0.38, 2.877, 5.855], [5.541, 3.952, 5.177], [8.726, 4.797, 1.953], [1.137, 4.358, 7.752], [6.083, 5.086, 2.415], [0.446, 11.91, 9.694], [11.504, 2.304, 8.68], [3.714, 1.916, 8.991], [10.454, 6.917, 3.429], [4.414, 0.521, 2.965], [9.332, 4.763, 5.229], [1.37, 11.253, 2.211], [1.219, 0.436, 4.77], [10.758, 10.838, 11.14], [4.267, 11.153, 5.613], [1.837, 10.262, 4.395], [10.612, 5.366, 7.165], [7.037, 10.638, 3.866], [2.798, 0.234, 7.198], [7.926, 11.627, 11.284], [9.504, 3.361, 11.43], [11.014, 10.768, 1.924], [9.544, 9.662, 3.545], [6.013, 6.273, 4.111], [11.618, 4.582, 10.536], [2.448, 11.529, 10.982], [1.27, 2.419, 10.71], [10.806, 2.391, 5.08], [8.528, 9.502, 8.022], [6.832, 1.845, 0.807], [8.55, 6.698, 8.055], [8.447, 1.291, 6.992], [0.45, 8.277, 6.043], [1.62, 1.022, 0.794], [7.505, 8.272, 6.938], [0.434, 9.825, 0.094], [6.755, 11.885, 1.581], [0.17, 4.716, 2.837], [2.149, 1.915, 2.988], [5.644, 1.63, 7.118], [11.659, 5.398, 5.041], [10.738, 0.285, 4.568]], "Si": [[5.856, 5.923, 0.054], [9.535, 4.877, 9.493], [3.794, 10.109, 8.198], [0.008, 11.67, 5.291], [9.549, 9.986, 11.032], [4.949, 8.026, 10.112], [7.098, 3.461, 10.82], [2.703, 6.066, 11.453], [10.76, 8.599, 8.633], [8.527, 0.956, 9.475], [8.162, 7.454, 10.358], [3.644, 7.157, 7.366], [6.331, 5.702, 8.756], [1.256, 5.354, 8.855], [1.868, 8.285, 9.619], [2.756, 10.712, 2.296], [10.933, 1.732, 7.438], [3.619, 5.483, 2.342], [6.083, 8.631, 7.112], [10.01, 11.271, 7.41], [3.513, 10.51, 11.159], [6.493, 10.421, 9.938], [3.887, 9.733, 5.32], [1.355, 8.759, 0.576], [4.942, 3.292, 1.284], [2.097, 8.051, 3.462], [2.676, 1.651, 1.624], [4.429, 4.138, 9.521], [0.391, 4.825, 1.37], [1.371, 8.418, 7.19], [5.513, 11.213, 1.119], [10.67, 4.665, 5.869], [8.995, 5.479, 0.652], [5.48, 1.372, 10.675], [6.423, 2.674, 7.856], [4.283, 8.266, 1.318], [4.579, 4.391, 6.228], [11.358, 6.886, 11.025], [11.113, 7.345, 2.167], [6.515, 9.268, 3.607], [4.803, 7.055, 4.486], [7.222, 8.614, 0.571], [2.592, 3.081, 10.882], [0.875, 11.191, 8.464], [9.964, 9.749, 2.128]]}}, "run_times": ["melt and quenches on learned NEPs in LAMMPS, and an anneal on PET-MAD-S 1.6, 6 runs (139 to 141 atoms): 8,846 to 10,438 s each on 4 vCPUs (AMD EPYC).", "r²SCAN+rVV10 relaxation in VASP, 5 runs (139 to 141 atoms): 465 to 1,051 s each on 16 vCPUs (AMD EPYC, Intel Xeon).", "r²SCAN response to a field in VASP, 3 runs (139 to 141 atoms): 1,261 to 2,030 s each on 16 vCPUs (AMD EPYC).", "r²SCAN+rVV10 force constants in VASP, 3 runs (139 to 141 atoms): 576 to 1,554 s each on 16 vCPUs (AMD EPYC, Intel Xeon).", "r²SCAN+rVV10 elastic constants in VASP, 5 runs (139 to 141 atoms): 1,186 to 2,214 s each on 16 vCPUs (AMD EPYC, Intel Xeon).", "HSE06 levels in VASP, 4 runs (139 to 141 atoms): 132 to 2,102 s each on 16 vCPUs (AMD EPYC).", "r²SCAN optical spectrum in VASP, 4 runs (139 to 141 atoms): 489 to 947 s each on 16 vCPUs (AMD EPYC, Intel Xeon).", "r²SCAN response to a field in VASP, with no result: 164 s on 16 vCPUs (AMD EPYC)."]}